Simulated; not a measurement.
{"formula": "C15H18BrNO3", "space_group": "P2_1", "property": "electric field gradients and quadrupole couplings", "method": {"name": "r²SCAN+rVV10", "program": "dft", "known_error": "In our tests on 74 crystals, 83 quadrupole couplings of various elements lay typically 10% from the measured ones, and within 25% four times in five, though small ones can be far off."}, "notes": ["The gradients are for atoms at rest. Vzz is the tensor's principal value of largest size. A coupling is the size of eQVzz/h, for the isotope's tabulated quadrupole moment Q (Stone, IAEA, INDC(NDS)-0833, 2021). A site's number counts its element's sites in the structure's order.", "Our tests had no ²H, and no ¹⁴N in a molecule. Where water or a CH₃, NH₃ or NH₄ group turns, a measured coupling is an average, and can be far smaller.", "The remaining notes are on the crystal's structure and ground state.", "In a crystal of molecules, the gap in r²SCAN+rVV10 was typically 35 to 45% narrower than by G₀W₀ in our tests."], "caution": "Some of these results are doubtful; see the notes after them.", "structure": {"cell": {"a": 7.289, "b": 6.233, "c": 15.733, "beta": 100.61}, "sites": [["C", "2a", 0.1008, -0.0027, 0.2417], ["C", "2a", 0.0782, 0.3913, 0.94], ["C", "2a", 0.1337, 0.8862, 0.0908], ["C", "2a", 0.1089, 0.5, 0.7884], ["C", "2a", 0.1821, 0.8327, 0.1871], ["C", "2a", 0.1631, 0.5499, 0.8847], ["C", "2a", 0.1787, 0.7708, 0.5903], ["C", "2a", 0.1929, 0.7312, 0.5047], ["C", "2a", 0.2221, 0.6658, 0.7473], ["C", "2a", 0.2395, 0.6211, 0.6553], ["C", "2a", 0.2697, 0.5383, 0.4847], ["C", "2a", 0.3156, 0.4282, 0.6326], ["C", "2a", 0.3312, 0.3853, 0.5476], ["C", "2a", 0.3748, 0.5598, 0.897], ["C", "2a", 0.4099, 0.6696, 0.8111], ["H", "2a", 0.138, 0.9586, 0.3106], ["H", "2a", 0.1246, 0.6745, 0.1975], ["H", "2a", 0.1145, 0.4335, 1.0085], ["H", "2a", 0.119, 0.9215, 0.6065], ["H", "2a", 0.1125, 0.7123, 0.8957], ["H", "2a", 0.157, 0.157, 0.2326], ["H", "2a", 0.136, 0.2311, 0.9328], ["H", "2a", 0.1447, 0.8491, 0.455], ["H", "2a", 0.1918, 0.0439, 0.0795], ["H", "2a", 0.1625, 0.3391, 0.7778], ["H", "2a", 0.1985, 0.7696, 0.0538], ["H", "2a", 0.1556, 0.8223, 0.7507], ["H", "2a", 0.333, 0.8166, 0.208], ["H", "2a", 0.3644, 0.3082, 0.6817], ["H", "2a", 0.3903, 0.2354, 0.5307], ["H", "2a", 0.432, 0.3976, 0.897], ["H", "2a", 0.4709, 0.0692, 0.9881], ["H", "2a", 0.5227, 0.5924, 0.7862], ["O", "2a", 0.3507, 0.4159, 0.1539], ["O", "2a", 0.369, 0.0289, 0.8466], ["O", "2a", 0.4628, 0.6718, 0.9714], ["N", "2a", 0.4809, 0.8895, 0.8343], ["Br", "2a", 0.2914, 0.4799, 0.3682]], "relaxed_in": "r²SCAN+rVV10", "starting_structure": "a measured one from the Crystallography Open Database"}, "values": {"sites": {"C1": {"Vzz_1e21_V_per_m2": 0.37, "asymmetry": 0.97}, "C2": {"Vzz_1e21_V_per_m2": -0.55, "asymmetry": 0.8}, "C3": {"Vzz_1e21_V_per_m2": -0.69, "asymmetry": 0.58}, "C4": {"Vzz_1e21_V_per_m2": 0.8, "asymmetry": 0.18}, "C5": {"Vzz_1e21_V_per_m2": 0.31, "asymmetry": 0.9}, "C6": {"Vzz_1e21_V_per_m2": 0.28, "asymmetry": 0.89}, "C7": {"Vzz_1e21_V_per_m2": 2.84, "asymmetry": 0.1}, "C8": {"Vzz_1e21_V_per_m2": 2.56, "asymmetry": 0.22}, "C9": {"Vzz_1e21_V_per_m2": 1.16, "asymmetry": 0.74}, "C10": {"Vzz_1e21_V_per_m2": 2.75, "asymmetry": 0.29}, "C11": {"Vzz_1e21_V_per_m2": -3.47, "asymmetry": 0.71}, "C12": {"Vzz_1e21_V_per_m2": 2.73, "asymmetry": 0.15}, "C13": {"Vzz_1e21_V_per_m2": 2.67, "asymmetry": 0.22}, "C14": {"Vzz_1e21_V_per_m2": 3.16, "asymmetry": 0.86}, "C15": {"Vzz_1e21_V_per_m2": 3.73, "asymmetry": 0.31}, "H1": {"Vzz_1e21_V_per_m2": 2.78, "asymmetry": 0.02, "isotope": "2H", "quadrupole_coupling_size_MHz": 0.192, "highest_NQR_line_MHz": 0.145}, "H2": {"Vzz_1e21_V_per_m2": 2.73, "asymmetry": 0.01, "isotope": "2H", "quadrupole_coupling_size_MHz": 0.188, "highest_NQR_line_MHz": 0.142}, "H3": {"Vzz_1e21_V_per_m2": 2.74, "asymmetry": 0.02, "isotope": "2H", "quadrupole_coupling_size_MHz": 0.189, "highest_NQR_line_MHz": 0.143}, "H4": {"Vzz_1e21_V_per_m2": 2.85, "asymmetry": 0.07, "isotope": "2H", "quadrupole_coupling_size_MHz": 0.197, "highest_NQR_line_MHz": 0.151}, "H5": {"Vzz_1e21_V_per_m2": 2.59, "asymmetry": 0.02, "isotope": "2H", "quadrupole_coupling_size_MHz": 0.179, "highest_NQR_line_MHz": 0.135}, "H6": {"Vzz_1e21_V_per_m2": 2.69, "asymmetry": 0.02, "isotope": "2H", "quadrupole_coupling_size_MHz": 0.186, "highest_NQR_line_MHz": 0.141}, "H7": {"Vzz_1e21_V_per_m2": 2.7, "asymmetry": 0.02, "isotope": "2H", "quadrupole_coupling_size_MHz": 0.186, "highest_NQR_line_MHz": 0.141}, "H8": {"Vzz_1e21_V_per_m2": 2.88, "asymmetry": 0.07, "isotope": "2H", "quadrupole_coupling_size_MHz": 0.199, "highest_NQR_line_MHz": 0.152}, "H9": {"Vzz_1e21_V_per_m2": 2.67, "asymmetry": 0.02, "isotope": "2H", "quadrupole_coupling_size_MHz": 0.185, "highest_NQR_line_MHz": 0.14}, "H10": {"Vzz_1e21_V_per_m2": 2.59, "asymmetry": 0.02, "isotope": "2H", "quadrupole_coupling_size_MHz": 0.179, "highest_NQR_line_MHz": 0.135}, "H11": {"Vzz_1e21_V_per_m2": 2.74, "asymmetry": 0.02, "isotope": "2H", "quadrupole_coupling_size_MHz": 0.19, "highest_NQR_line_MHz": 0.143}, "H12": {"Vzz_1e21_V_per_m2": 2.63, "asymmetry": 0.02, "isotope": "2H", "quadrupole_coupling_size_MHz": 0.182, "highest_NQR_line_MHz": 0.137}, "H13": {"Vzz_1e21_V_per_m2": 2.81, "asymmetry": 0.0, "isotope": "2H", "quadrupole_coupling_size_MHz": 0.194, "highest_NQR_line_MHz": 0.146}, "H14": {"Vzz_1e21_V_per_m2": 2.84, "asymmetry": 0.07, "isotope": "2H", "quadrupole_coupling_size_MHz": 0.197, "highest_NQR_line_MHz": 0.151}, "H15": {"Vzz_1e21_V_per_m2": 2.88, "asymmetry": 0.06, "isotope": "2H", "quadrupole_coupling_size_MHz": 0.199, "highest_NQR_line_MHz": 0.152}, "H16": {"Vzz_1e21_V_per_m2": 2.57, "asymmetry": 0.05, "isotope": "2H", "quadrupole_coupling_size_MHz": 0.177, "highest_NQR_line_MHz": 0.135}, "H17": {"Vzz_1e21_V_per_m2": 4.16, "asymmetry": 0.14, "isotope": "2H", "quadrupole_coupling_size_MHz": 0.288, "highest_NQR_line_MHz": 0.226}, "H18": {"Vzz_1e21_V_per_m2": 2.71, "asymmetry": 0.07, "isotope": "2H", "quadrupole_coupling_size_MHz": 0.187, "highest_NQR_line_MHz": 0.144}, "O1": {"Vzz_1e21_V_per_m2": -23.3, "asymmetry": 0.49, "isotope": "17O", "quadrupole_coupling_size_MHz": 14.4, "highest_NQR_line_MHz": 4.15}, "O2": {"Vzz_1e21_V_per_m2": -21.8, "asymmetry": 0.66, "isotope": "17O", "quadrupole_coupling_size_MHz": 13.5, "highest_NQR_line_MHz": 3.78}, "O3": {"Vzz_1e21_V_per_m2": -17.3, "asymmetry": 0.9, "isotope": "17O", "quadrupole_coupling_size_MHz": 10.7, "highest_NQR_line_MHz": 2.87}, "N": {"Vzz_1e21_V_per_m2": -3.29, "asymmetry": 0.05, "isotope": "14N", "quadrupole_coupling_size_MHz": 1.63, "highest_NQR_line_MHz": 1.24}, "Br": {"Vzz_1e21_V_per_m2": 73.7, "asymmetry": 0.11, "Vzz_axis": "towards a neighbouring C", "isotope": "79Br", "quadrupole_coupling_size_MHz": 550, "highest_NQR_line_MHz": 275}}}, "ground_state": {"method": "r²SCAN+rVV10", "program": "dft", "energy_above_hull_meV_per_atom": 267, "magnetic_order": "none"}, "notes_on_the_results": {"notes": ["Among the atoms of Br, Vzz lies along 2 different directions.", "By Löwdin's projections, Br's p orbital along the axis of Vzz holds 1.21 electrons, and the two across it 1.94 each on average. These counts move charge from anions to cations, so they compare only between sites with like neighbours, and to about 0.03 electron. In our tests such counts followed large changes of a gradient, but not always those of about 10%.", "Where the asymmetry is near 1, Vzz's sign and axis say little.", "The remaining notes are on the crystal's structure and ground state.", "Its volume ends 6% smaller than in the measured structure from which it began. The calculation leaves out thermal and zero-point expansion."]}, "run_times": {"this_property": ["r²SCAN+rVV10 single point with electric field gradients (76 atoms, 60 k-points): 28 s on 16 vCPUs (AMD EPYC).", "r²SCAN+rVV10 single point (76 atoms, 60 k-points): 74 s on 16 vCPUs (Intel Xeon).", "Together these used 27 vCPU-minutes."]}}